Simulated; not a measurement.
{"formula": "GaAl2P3", "space_group": "Cc", "property": "band gap under pressure", "method": {"name": "r²SCAN, from cells of slightly less and more volume with the shape and atoms relaxed, at 0 K", "program": "dft", "known_error": "In our tests of r²SCAN on nine mostly stiff crystals without moments, the gap's dE/d ln V was on average 1.0 eV from the measured one and its dE/dP 7 meV per GPa, though a soft crystal's error per GPa can be many times that."}, "notes": ["The remaining notes are on the crystal's structure and ground state.", "The gap in r²SCAN is typically 20 to 30% too narrow, by our tests."], "structure": {"cell": {"a": 6.702, "b": 11.606, "c": 6.701, "beta": 109.48}, "sites": [["Ga", "4a", 0, 0.0831, 0], ["Al", "4a", 0.0002, 0.2498, 0.5001], ["Al", "4a", 0.4997, 0.0833, 0.5], ["P", "4a", 0.3749, 0.4168, 0.1252], ["P", "4a", 0.3752, 0.2502, 0.6251], ["P", "4a", 0.3749, 0.0834, 0.125]], "relaxed_in": "r²SCAN", "starting_structure": "a calculated one from the Alexandria database"}, "values": {"gap_slope_with_pressure_meV_per_GPa": -20.7, "gap_slope_with_log_volume_eV": 1.85, "least_direct_gap_slope_with_log_volume_eV": 1.56, "hydrostatic_bulk_modulus_GPa": 89.5}, "ground_state": {"method": "r²SCAN", "program": "dft", "energy_above_hull_meV_per_atom": 3, "band_gap_eV": 1.92, "magnetic_order": "none"}, "notes_on_the_results": {"notes": ["With 2% less and more volume (steps of 0.02 in ln V), and the shape and atoms relaxed, the pressure changes by +1.87 and −1.72 GPa, which is a bulk modulus of 89.5 GPa. Each 1% of volume changes a by 0.33%, b by 0.34% and c by 0.33%, and the angles too.", "The r²SCAN gap changes by −38 meV when squeezed and by +36 meV when stretched, so dE/d ln V is 1.85 eV and dE/dP is −20.7 meV per GPa.", "The least direct gap changes by −32 meV when squeezed and by +30 meV when stretched, so its dE/d ln V is 1.56 eV and its dE/dP is −17.4 meV per GPa."]}, "run_times": {"this_property": ["r²SCAN relaxation in a fixed cell, 7 runs (12 atoms, 180 k-points): from 10 s (2 steps) to 23 s (3 steps) on 16 vCPUs, summing to 2.1 min.", "r²SCAN single point with band energies, 3 runs (12 atoms, 36 k-points): from 13 s to 14 s (both of those: bands at 57 k-points) on 4 vCPUs (AMD EPYC), summing to 40 s.", "Together these used 37 vCPU-minutes."]}}